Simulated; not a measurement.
{"subject": "A step of wet etching: the Si–Ge bond of Si(GeH₃)(OH)₂–GeH₃, attacked in water by water, helped by H₃PO₄, with 3 further water molecules", "context": "The cluster is a free molecule that stands for one site of SiGe, with no lattice to hold it. The etchant is met in hot phosphoric acid. Clusters and etchants are crossed systematically, so this needn't be a workable etch, and one step's rate isn't a film's etch rate.", "cluster_smiles": "O[Si:1](O)([GeH3])[GeH3:2]", "etchant_smiles": "[OH2:3].OP(O)(O)=O", "numbered_atoms": "1 is the centre, 2 leaves it, and 3 or an atom like it attacks. Protons on N, O, S and halogens are free to move, so the names are of the starting forms.", "total_charge": 0, "method": {"search": "A learned potential (OrbMol-v2), with a correction for the solvent that we fitted to DFT, searched at random for the complexes, intermediates and saddles, with protons passing directly or by way of the other molecules. It kept only paths on which the named etchant breaks the named bond, though a water may bind the centre too, and which leave the cluster's other bonds whole. So an attack by another of the molecules, on another bond or on a capping group may be faster. Most of that search ran on a quicker network that we taught to copy the potential, which then refined the lowest. All structures are closed shells, so no path by way of radicals, or of the solid's own electrons and holes, was searched.", "structures_and_vibrations": "B3LYP-D4 in PySCF, in a C-PCM continuum of water with SMD's radii (but at least 2 Å for metals), then converged the lowest candidates, followed each saddle downhill to both its ends by relaxations in short steps, and gave the vibrations, by differences of its forces. Its basis is def2-SVP on H to F, and def2-TZVP on heavier atoms without the main groups' f functions, with diffuse functions on N, chalcogens and halogens. Every structure, vibration and energy here is from DFT or beyond. ", "energies": "Final energies are single points by PySCF, in the def2-TZVPD basis with density fitting, in SMD's continuum of water at 25 °C, with SMD18's radii for Br and I and at least 2 Å for each metal. Elements past Kr have def2's scalar-relativistic core potentials, and there is no other relativity, no spin–orbit coupling and no counterpoise correction. The second continuum is C-PCM, with 1.2 times the van der Waals radii (1.32 Å for H, and at least 2.4 Å for metals) and no surface tensions. The values in a vacuum are on the same structures. There most ions with two or more negative charges don't bind their last electrons, which only the basis holds in. CCSD(T) is a composite estimate of its basis limit in a vacuum, with ωB97M-V's solvation energy added: Hartree–Fock in quadruple zeta, MP2's correlation extrapolated from triple and quadruple zeta (both by PySCF), and Psi4's DLPNO-CCSD(T) less its local MP2 in triple zeta, with its normal cut-offs, but for a tight one on pairs and looser ones on triples. The bases are jun-cc-pV(n+d)Z for H, B to F and Al to Cl, cc-pwCVnZ for the d block, and aug-cc-pwCVnZ less its highest diffuse shell for the heavier p block, with core potentials from Cu on. The d block's outer cores and the heavier p block's d shells are correlated, and other cores are frozen. On 14 small reactions of ours, the local approximation was 0.014 eV (0.6% of their mean size) from canonical CCSD(T) on average, and at most 0.04 eV (3%), and bound every complex a little too weakly.", "charges_and_bond_orders": "Charges, Wiberg's bond orders (both in intrinsic atomic orbitals) and frontier levels are ωB97M-V's in SMD. Atoms are numbered by their lines in that point's own structure, and angles are in degrees.", "free_energies": "A free energy adds to each method's energy the zero-point and thermal terms of a rigid rotor and harmonic oscillator, with Grimme's free-rotor entropy for soft modes, at 1 mol/L. Each state is the lowest arrangement that was found for it, with no symmetry number or entropy of conformers, so values are for one bond. Changes of conformer and of hydrogen bonds, the moves of protons away from an intermediate's centre or within the reactants' and products' complexes, and a metal's uptake of water are all taken to be fast.", "barriers_and_rates": "The barrier is the largest rise in free energy along the path, from the separate reactants, their complex, or any intermediate that is reached before that rise's top. B3LYP-D4, with estimated thermal terms, judges which minima off the path are so reached. But where such a minimum seemed deep enough to raise the barrier, and its way in lay within about 30 kJ/mol of that top, ωB97M-V at 25 °C settles it for all methods. Every method's barrier is along the path that is lowest by ωB97M-V, which needn't be its own lowest. Rates are Eyring's, with no tunnelling or recrossing. The continuum is that of pure water at 25 °C at every temperature, which is a rough stand-in for a hot or concentrated bath, and its own entropy is counted in the energy. Bringing molecules together costs a gas's entropy here, so a barrier from the separate reactants probably grows too fast with temperature, by roughly 15 kJ/mol in 100 K, and these rates give no reliable activation energy."}, "known_errors": "These calculations missed their check against measurements, in every method. On 31 measured rates of molecules in water, ωB97M-V's barriers are 13 kJ/mol (17%) off on average, which is over a hundredfold in rate. It orders 49 of 53 clearly different pairs of molecules' rates rightly, but its differences are about as far off as the measured ones are large. Against 19 etch rates of Si, Ge and their compounds, each taken as one site's barrier, it's 27 kJ/mol (30%) off, and orders only 16 of 21 clear pairs rightly, so it doesn't predict selectivities. Its 22 activation energies are 30 kJ/mol (51%) too low on average. No molecule tested an oxidation, fluoride's attack on Si, or any bond of Si or Ge but Si–O, and nothing tested HfO₂, ZrO₂, a low-k film or any III–V compound but AlN. For bonds of Ge, ωB97M-V rightly makes SiGe slower than Si in TMAH, but with a barrier 40 kJ/mol (46%) too high. That of Ge in H₂O₂ is 57 (83%) too high, which wrongly makes it slower than Si there, though it really etches far faster. Water's own path also runs in such a bath, so a barrier above water's doesn't mean that this etchant slows the step. In our own tests, three new searches in place of the one, with an earlier and less thorough way of following them up, moved 102 barriers by 4 kJ/mol (6%) on average, 13 of them by over 10, and by at most 26. Converging and vibrating the structures again in a triple-zeta basis on every atom moved 21 smaller cases' barriers by 1.2 kJ/mol (1.4%) on average, and by at most 4. The forces leave out the grid's response. Adding it, on a finer grid, moved 34 structures' free energies by 0.3 kJ/mol on average (0.4% of a typical barrier), and by at most 3.", "separate_reactants": {"about": "The zero of every level is the cluster alone at 1 mol/L, and the etchant together with its waters at 1 mol/L, each in the continuum.", "cluster": {"centre": "Si2", "centre's_charge": 1.14, "centre's_neighbours": [{"atoms": "Si2–Ge5", "group": "GeH₃, which leaves", "length_ang": 2.399, "bond_order": 0.91, "charge": 0.15}, {"atoms": "Si2–O1", "group": "OH", "length_ang": 1.664, "bond_order": 0.75, "charge": -0.91, "hydrogen_bonds_accepted": 0, "angle_from_the_leaving_atom": 110}, {"atoms": "Si2–O3", "group": "OH", "length_ang": 1.664, "bond_order": 0.75, "charge": -0.91, "hydrogen_bonds_accepted": 0, "angle_from_the_leaving_atom": 110}, {"atoms": "Si2–Ge4", "group": "GeH₃", "length_ang": 2.386, "bond_order": 0.94, "charge": 0.19, "angle_from_the_leaving_atom": 115}], "highest_filled_eV": -9.09, "lowest_empty_eV": 0.843}, "etchant_with_its_waters": {"molecules": "H₃PO₄ + 4 H₂O", "highest_filled_eV": -11.133}}, "mechanism": "associative: the centre takes a new group, and the bond breaks afterwards", "lowest_path_found": [{"point": "the reactants' complex", "molecules": "Ge₂SiH₈O₂ + H₃PO₄ + 4 H₂O", "free_energy_at_25_C_kJ_per_mol": {"ωB97M-V": 24.0, "PBE0-D3(BJ)": 14.8, "r²SCAN-D4": 13.0, "LC-ωPBE-D3(BJ)": 23.8, "ωB97M-V in C-PCM": 17.3}, "energy_without_thermal_terms_by_ωB97M-V_kJ_per_mol": -46.3, "centre": "Si2", "centre's_charge": 1.11, "centre's_neighbours": [{"atoms": "Si2–Ge5", "group": "GeH₃, which leaves", "length_ang": 2.389, "bond_order": 0.95, "charge": 0.2}, {"atoms": "Si2–O1", "group": "OH", "length_ang": 1.672, "bond_order": 0.72, "charge": -0.87, "hydrogen_bonds_accepted": 1, "angle_from_the_leaving_atom": 106}, {"atoms": "Si2–O3", "group": "OH", "length_ang": 1.657, "bond_order": 0.76, "charge": -0.89, "hydrogen_bonds_accepted": 1, "angle_from_the_leaving_atom": 107}, {"atoms": "Si2–Ge4", "group": "GeH₃", "length_ang": 2.397, "bond_order": 0.91, "charge": 0.17, "angle_from_the_leaving_atom": 116}]}, {"point": "saddle 1", "what": "Between the two ends of its descents, Si2–O13 forms.", "unstable_mode_per_cm": "50i", "that_mode_mostly_changes": ["Si2–O13"], "free_energy_at_25_C_kJ_per_mol": {"ωB97M-V": 69.9, "PBE0-D3(BJ)": 68.5, "r²SCAN-D4": 64.4, "LC-ωPBE-D3(BJ)": 74.5, "ωB97M-V in C-PCM": 80.5}, "energy_without_thermal_terms_by_ωB97M-V_kJ_per_mol": -4.8, "centre": "Si2", "centre's_charge": 1.17, "centre's_neighbours": [{"atoms": "Si2–Ge5", "group": "GeH₃, which leaves", "length_ang": 2.469, "bond_order": 0.83, "charge": 0.06}, {"atoms": "Si2–O1", "group": "OH", "length_ang": 1.703, "bond_order": 0.67, "charge": -0.83, "hydrogen_bonds_accepted": 2, "angle_from_the_leaving_atom": 98}, {"atoms": "Si2–O3", "group": "OH", "length_ang": 1.683, "bond_order": 0.71, "charge": -0.86, "hydrogen_bonds_accepted": 1, "angle_from_the_leaving_atom": 98}, {"atoms": "Si2–Ge4", "group": "GeH₃", "length_ang": 2.401, "bond_order": 0.91, "charge": 0.17, "angle_from_the_leaving_atom": 97}, {"atoms": "Si2–O13", "group": "OH₂", "length_ang": 2.149, "bond_order": 0.25, "charge": -0.71, "hydrogen_bonds_accepted": 0, "angle_from_the_leaving_atom": 178}], "other_imaginary_modes_counted_as_real_per_cm": ["20i"]}, {"point": "intermediate 1", "what": "an adduct", "molecules": "Ge₂SiH₁₀O₃ + H₃PO₄ + 3 H₂O", "free_energy_at_25_C_kJ_per_mol": {"ωB97M-V": 67.4, "PBE0-D3(BJ)": 64.7, "r²SCAN-D4": 60.8, "LC-ωPBE-D3(BJ)": 71.3, "ωB97M-V in C-PCM": 79.3}, "energy_without_thermal_terms_by_ωB97M-V_kJ_per_mol": -5.1, "centre": "Si2", "centre's_charge": 1.19, "centre's_neighbours": [{"atoms": "Si2–Ge5", "group": "GeH₃, which leaves", "length_ang": 2.485, "bond_order": 0.81, "charge": 0.04}, {"atoms": "Si2–O1", "group": "OH", "length_ang": 1.707, "bond_order": 0.66, "charge": -0.83, "hydrogen_bonds_accepted": 2, "angle_from_the_leaving_atom": 96}, {"atoms": "Si2–O3", "group": "OH", "length_ang": 1.685, "bond_order": 0.71, "charge": -0.86, "hydrogen_bonds_accepted": 1, "angle_from_the_leaving_atom": 97}, {"atoms": "Si2–Ge4", "group": "GeH₃", "length_ang": 2.403, "bond_order": 0.9, "charge": 0.17, "angle_from_the_leaving_atom": 95}, {"atoms": "Si2–O13", "group": "OH₂", "length_ang": 2.067, "bond_order": 0.29, "charge": -0.7, "hydrogen_bonds_accepted": 0, "angle_from_the_leaving_atom": 178}], "imaginary_modes_counted_as_real_per_cm": ["35i"]}, {"point": "saddle 2", "what": "Between the two ends of its descents, Si2–Ge5 breaks and H31 moves from O13 to O10.", "unstable_mode_per_cm": "95i", "that_mode_mostly_changes": ["Si2–Ge5"], "free_energy_at_25_C_kJ_per_mol": {"ωB97M-V": 86.0, "PBE0-D3(BJ)": 79.9, "r²SCAN-D4": 74.9, "LC-ωPBE-D3(BJ)": 97.6, "ωB97M-V in C-PCM": 81.9}, "energy_without_thermal_terms_by_ωB97M-V_kJ_per_mol": 21.8, "centre": "Si2", "centre's_charge": 1.42, "centre's_neighbours": [{"atoms": "Si2–Ge5", "group": "GeH₃, which leaves", "length_ang": 3.01, "bond_order": 0.36, "charge": -0.27}, {"atoms": "Si2–O1", "group": "OH", "length_ang": 1.683, "bond_order": 0.69, "charge": -0.85, "hydrogen_bonds_accepted": 1, "angle_from_the_leaving_atom": 84}, {"atoms": "Si2–O3", "group": "OH", "length_ang": 1.686, "bond_order": 0.68, "charge": -0.84, "hydrogen_bonds_accepted": 1, "angle_from_the_leaving_atom": 83}, {"atoms": "Si2–Ge4", "group": "GeH₃", "length_ang": 2.378, "bond_order": 0.91, "charge": 0.17, "angle_from_the_leaving_atom": 83}, {"atoms": "Si2–O13", "group": "OH", "length_ang": 1.707, "bond_order": 0.62, "charge": -0.86, "hydrogen_bonds_accepted": 1, "angle_from_the_leaving_atom": 176}], "other_changing_bonds": [{"atoms": "O10–H31", "length_ang": 1.045, "bond_order": 0.62}, {"atoms": "O13–H31", "length_ang": 1.47, "bond_order": 0.21}]}, {"point": "intermediate 2", "what": "an intermediate with the bond broken and a new group on the centre", "molecules": "GeSiH₆O₃ + H₃PO₄ + GeH₃⁻ + H₃O⁺ + 2 H₂O", "free_energy_at_25_C_kJ_per_mol": {"ωB97M-V": 66.4, "PBE0-D3(BJ)": 60.8, "r²SCAN-D4": 53.6, "LC-ωPBE-D3(BJ)": 82.5, "ωB97M-V in C-PCM": 65.5}, "energy_without_thermal_terms_by_ωB97M-V_kJ_per_mol": 6.3, "centre": "Si2", "centre's_charge": 1.56, "centre's_neighbours": [{"atoms": "Si2–Ge5", "group": "GeH₃, which leaves", "length_ang": 4.231, "bond_order": 0, "charge": -0.35}, {"atoms": "Si2–O1", "group": "OH", "length_ang": 1.653, "bond_order": 0.72, "charge": -0.88, "hydrogen_bonds_accepted": 1, "angle_from_the_leaving_atom": 88}, {"atoms": "Si2–O3", "group": "OH", "length_ang": 1.641, "bond_order": 0.76, "charge": -0.89, "hydrogen_bonds_accepted": 1, "angle_from_the_leaving_atom": 44}, {"atoms": "Si2–Ge4", "group": "GeH₃", "length_ang": 2.381, "bond_order": 0.9, "charge": 0.16, "angle_from_the_leaving_atom": 89}, {"atoms": "Si2–O13", "group": "OH", "length_ang": 1.664, "bond_order": 0.71, "charge": -0.86, "hydrogen_bonds_accepted": 1, "angle_from_the_leaving_atom": 151}]}, {"point": "saddle 3", "what": "Between the two ends of its descents, H15 moves from O1 to Ge5 and H25 moves from O7 to O1.", "unstable_mode_per_cm": "1159i", "that_mode_mostly_changes": ["O1–H15", "Ge5–H15"], "free_energy_at_25_C_kJ_per_mol": {"ωB97M-V": 74.8, "PBE0-D3(BJ)": 64.6, "r²SCAN-D4": 49.3, "LC-ωPBE-D3(BJ)": 82.7, "ωB97M-V in C-PCM": 74.5}, "energy_without_thermal_terms_by_ωB97M-V_kJ_per_mol": 29.5, "centre": "Si2", "centre's_charge": 1.55, "centre's_neighbours": [{"atoms": "Si2–Ge5", "group": "GeH₃, which leaves", "length_ang": 4.236, "bond_order": 0, "charge": -0.13}, {"atoms": "Si2–O1", "group": "OH", "length_ang": 1.627, "bond_order": 0.81, "charge": -0.94, "hydrogen_bonds_accepted": 1, "angle_from_the_leaving_atom": 37}, {"atoms": "Si2–O3", "group": "OH", "length_ang": 1.663, "bond_order": 0.71, "charge": -0.88, "hydrogen_bonds_accepted": 1, "angle_from_the_leaving_atom": 145}, {"atoms": "Si2–Ge4", "group": "GeH₃", "length_ang": 2.381, "bond_order": 0.9, "charge": 0.15, "angle_from_the_leaving_atom": 96}, {"atoms": "Si2–O13", "group": "OH", "length_ang": 1.661, "bond_order": 0.7, "charge": -0.88, "hydrogen_bonds_accepted": 1, "angle_from_the_leaving_atom": 84}], "other_changing_bonds": [{"atoms": "O1–H15", "length_ang": 1.218, "bond_order": 0.4}, {"atoms": "O1–H25", "length_ang": 1.48, "bond_order": 0.21}, {"atoms": "Ge5–H15", "length_ang": 1.879, "bond_order": 0.51}, {"atoms": "O7–H25", "length_ang": 1.043, "bond_order": 0.61}]}, {"point": "the products' complex", "molecules": "GeSiH₆O₃ + H₃PO₄ + GeH₄ + 3 H₂O", "free_energy_at_25_C_kJ_per_mol": {"ωB97M-V": -76.6, "PBE0-D3(BJ)": -63.9, "r²SCAN-D4": -76.5, "LC-ωPBE-D3(BJ)": -70.6, "ωB97M-V in C-PCM": -78.8}, "energy_without_thermal_terms_by_ωB97M-V_kJ_per_mol": -134.0, "centre": "Si2", "centre's_charge": 1.54, "centre's_neighbours": [{"atoms": "Si2–Ge5", "group": "GeH₄, which leaves", "length_ang": 4.877, "bond_order": 0, "charge": 0.39}, {"atoms": "Si2–O1", "group": "OH", "length_ang": 1.641, "bond_order": 0.78, "charge": -0.93, "hydrogen_bonds_accepted": 0}, {"atoms": "Si2–O3", "group": "OH", "length_ang": 1.643, "bond_order": 0.78, "charge": -0.93, "hydrogen_bonds_accepted": 0}, {"atoms": "Si2–Ge4", "group": "GeH₃", "length_ang": 2.376, "bond_order": 0.92, "charge": 0.17}, {"atoms": "Si2–O13", "group": "OH", "length_ang": 1.667, "bond_order": 0.69, "charge": -0.88, "hydrogen_bonds_accepted": 1}]}], "barrier": {"at_25_C_kJ_per_mol": {"ωB97M-V": 86.0, "PBE0-D3(BJ)": 79.9, "r²SCAN-D4": 74.9, "LC-ωPBE-D3(BJ)": 97.6, "ωB97M-V in C-PCM": 81.9}, "range_over_the_methods_kJ_per_mol": 22.7, "that_range_as_percent_of_ωB97M-V's_barrier": 26, "by_ωB97M-V_it_runs": "from the separate reactants to saddle 2", "its_parts_by_ωB97M-V_kJ_per_mol": {"energy_in_a_vacuum": 2.5, "the_continuum": 19.3, "zero_point_energy": 4.2, "thermal_enthalpy": -3.4, "minus_T_times_entropy": 63.4}, "the_same_rise_by_the_structures'_B3LYP-D4_kJ_per_mol": 87.5}, "rates": [{"celsius": 25, "barrier_by_ωB97M-V_kJ_per_mol": 86.0, "log10_of_the_rate_per_second_with_1_mol_per_L_of_etchant": {"ωB97M-V": -2.3, "PBE0-D3(BJ)": -1.2, "r²SCAN-D4": -0.3, "LC-ωPBE-D3(BJ)": -4.3, "ωB97M-V in C-PCM": -1.6}, "log10_of_the_dilute_rate_constant_from_the_separate_reactants_by_ωB97M-V_L_per_mol_s": -2.3}, {"celsius": 80, "barrier_by_ωB97M-V_kJ_per_mol": 98.3, "log10_of_the_rate_per_second_with_1_mol_per_L_of_etchant": {"ωB97M-V": -1.7, "PBE0-D3(BJ)": -0.8, "r²SCAN-D4": 0.0, "LC-ωPBE-D3(BJ)": -3.4, "ωB97M-V in C-PCM": -1.1}}, {"celsius": 160, "barrier_by_ωB97M-V_kJ_per_mol": 116.3, "log10_of_the_rate_per_second_with_1_mol_per_L_of_etchant": {"ωB97M-V": -1.1, "PBE0-D3(BJ)": -0.3, "r²SCAN-D4": 0.3, "LC-ωPBE-D3(BJ)": -2.5, "ωB97M-V in C-PCM": -0.6}}], "net_reaction": {"about": "That bond's reaction with the neutral reagent, between separate molecules in the continuum with no explicit water, each at 1 mol/L but for water, which is pure. Against eight measured equilibria, ωB97M-V's net reactions are 28 kJ/mol (109%) too favourable for the four in which HF replaces a borate's OH, and 6 (47%) off on average for the rest.", "smiles": "O + O[Si](O)([GeH3])[GeH3] >> O[Si](O)(O)[GeH3] + [GeH4]", "free_energy_at_25_C_kJ_per_mol": {"ωB97M-V": -110.1, "PBE0-D3(BJ)": -94.5, "r²SCAN-D4": -108.8, "LC-ωPBE-D3(BJ)": -100.9, "CCSD(T)": -106.2, "ωB97M-V in C-PCM": -114.1}, "energy_without_thermal_terms_by_ωB97M-V_kJ_per_mol": -93.9}, "other_saddles_or_held_points": {"about": "These are the structures' own B3LYP-D4 energies, with no thermal terms, above the reactants' complex. None is on the paths above.", "list": [{"between": ["the reactants' complex", "an adduct"], "is_a_saddle": true, "energy_kJ_per_mol": 81.6, "changing_bonds_ang": ["Si–O 1.88", "O–H 1.17", "O–H 1.25"]}]}, "starts_in_the_search": 9248, "series": ["Si–GeH₃, with OH or GeH₃ on the centre, in which what changes is the number of GeH₃ groups on the centre", "Si(GeH₃)–GeH₃, with H or OH on the centre, in which what changes is the number of OH groups on the centre", "Si(GeH₃)–GeH₃, with OH or F on the centre, in which what changes is the number of F groups on the centre", "M(OH)₂ with two M′H₃ groups, one of which leaves, in which what changes is the elements M and M′", "Si(GeH₃)(OH)₂–GeH₃ with each etchant"], "structures_ang": {"the separate cluster": ["O -1.335 -1.035 1.150", "Si -0.541 0.064 0.185", "O -1.574 1.255 -0.349", "Ge 1.015 1.164 1.622", "Ge 0.428 -1.064 -1.697", "H -1.884 -1.717 0.731", "H -2.167 1.060 -1.092", "H 0.290 1.842 2.804", "H 2.030 0.153 2.190", "H 1.793 2.245 0.845", "H 1.190 -0.071 -2.600", "H 1.421 -2.152 -1.238", "H -0.665 -1.744 -2.552"], "the reactants' complex": ["O -0.624 1.512 0.524", "Si 0.022 1.741 -1.002", "O 0.237 0.281 -1.757", "Ge -1.501 3.089 -2.271", "Ge 2.199 2.661 -0.655", "O -1.796 -1.434 -1.694", "O -0.288 -1.746 1.914", "P 0.923 -1.021 2.404", "O 0.685 0.526 2.541", "O 1.407 -1.454 3.848", "O 2.210 -1.282 1.579", "O 1.941 -1.681 -0.881", "O -0.217 -3.300 -0.353", "O -2.419 -0.411 0.839", "H -1.433 0.932 0.611", "H 2.103 -1.427 0.539", "H -1.715 4.464 -1.603", "H -2.876 2.394 -2.381", "H -0.973 3.331 -3.700", "H 3.085 1.654 0.109", "H 2.118 3.963 0.166", "H 2.876 2.981 -2.003", "H -2.236 -1.085 -0.888", "H -0.552 -0.339 -1.823", "H -0.269 -2.871 0.535", "H 0.200 0.953 1.761", "H 0.750 -1.333 4.556", "H 1.427 -0.916 -1.239", "H 1.277 -2.410 -0.855", "H -0.304 -4.253 -0.204", "H -1.305 -2.215 -1.351", "H -1.749 -0.948 1.331", "H -3.203 -0.359 1.406"], "saddle 1": ["O -0.424 -0.259 1.278", "Si 1.054 -0.853 0.676", "O 2.164 0.346 0.273", "Ge 1.158 -2.993 -0.407", "Ge 2.043 -1.557 2.826", "O 1.889 2.841 -0.838", "O -0.998 2.388 1.269", "P -1.588 2.973 -0.079", "O -2.930 2.238 -0.400", "O -0.607 2.500 -1.227", "O -1.758 4.436 0.029", "O -2.895 -0.289 -0.032", "O 0.232 -0.188 -1.194", "O -1.929 -1.451 -2.348", "H -0.585 -0.465 2.214", "H 2.854 0.492 0.939", "H 0.872 -4.094 0.640", "H 2.606 -3.209 -0.904", "H 0.209 -3.212 -1.604", "H 3.232 -2.536 2.638", "H 1.030 -2.315 3.728", "H 2.597 -0.401 3.707", "H 2.058 1.929 -0.495", "H 2.408 2.916 -1.653", "H -0.767 1.419 1.254", "H -2.935 1.210 -0.287", "H -2.707 -0.742 -0.884", "H -2.052 -0.375 0.467", "H 0.382 2.754 -1.105", "H -0.508 -0.712 -1.588", "H -0.083 0.742 -1.218", "H -1.844 -2.412 -2.447", "H -2.177 -1.119 -3.226"], "intermediate 1": ["O -0.521 -0.395 1.160", "Si 1.010 -0.881 0.580", "O 2.134 0.365 0.425", "Ge 1.261 -2.936 -0.639", "Ge 1.845 -1.784 2.739", "O 1.906 2.927 -0.540", "O -1.159 2.224 1.369", "P -1.647 2.924 0.035", "O -2.937 2.199 -0.467", "O -0.560 2.576 -1.063", "O -1.859 4.368 0.262", "O -2.874 -0.350 -0.338", "O 0.336 -0.069 -1.198", "O -1.629 -1.291 -2.631", "H -0.722 -0.707 2.057", "H 2.748 0.442 1.170", "H 0.680 -4.084 0.219", "H 2.773 -3.216 -0.792", "H 0.621 -3.019 -2.042", "H 2.931 -2.881 2.569", "H 0.730 -2.456 3.590", "H 2.489 -0.726 3.683", "H 2.054 2.017 -0.183", "H 2.091 3.528 0.199", "H -0.907 1.262 1.281", "H -2.925 1.165 -0.451", "H -2.596 -0.718 -1.206", "H -2.078 -0.469 0.227", "H 0.408 2.846 -0.840", "H -0.343 -0.576 -1.713", "H -0.007 0.853 -1.167", "H -1.463 -2.234 -2.788", "H -1.788 -0.905 -3.508"], "saddle 2": ["O -1.155 -0.910 1.554", "Si 0.157 -1.163 0.530", "O 1.390 -0.017 0.625", "Ge 0.683 -3.325 -0.310", "Ge 1.461 -2.242 3.020", "O 1.094 2.453 -0.119", "O -2.713 1.205 1.621", "P -2.369 2.249 0.497", "O -3.650 3.157 0.375", "O -2.239 1.476 -0.850", "O -1.201 3.119 0.816", "O 0.760 -0.327 -3.143", "O -0.639 -0.463 -0.807", "O 0.871 2.372 -2.651", "H -1.001 -1.224 2.459", "H 2.033 -0.144 1.341", "H -0.076 -4.392 0.507", "H 2.193 -3.598 -0.151", "H 0.318 -3.527 -1.806", "H 1.930 -3.747 3.155", "H 0.778 -2.098 4.447", "H 2.845 -1.549 3.378", "H 1.235 1.492 0.179", "H 0.189 2.747 0.256", "H -2.131 0.379 1.628", "H -4.485 2.690 0.193", "H 0.313 -0.649 -3.942", "H 1.612 -0.792 -3.121", "H 1.019 2.439 -1.153", "H -0.145 -0.471 -1.662", "H -1.574 0.670 -0.844", "H 1.628 2.770 -3.109", "H 0.868 1.420 -2.914"], "intermediate 2": ["O -0.945 -0.839 0.217", "Si 0.120 -1.342 -0.942", "O 1.584 -0.628 -0.746", "Ge 0.267 -3.715 -1.050", "Ge 3.109 -1.336 2.052", "O 1.702 2.094 -0.836", "O -3.073 0.511 -0.394", "P -2.732 1.896 -1.038", "O -4.101 2.447 -1.591", "O -1.810 1.635 -2.280", "O -2.179 2.910 -0.101", "O 0.094 2.610 1.049", "O -0.565 -0.688 -2.311", "O -0.043 0.368 2.417", "H -0.604 -0.458 1.075", "H 2.137 -0.892 0.070", "H 0.917 -4.250 0.240", "H 1.131 -4.143 -2.252", "H -1.134 -4.339 -1.200", "H 3.200 -2.769 2.748", "H 2.260 -0.679 3.255", "H 4.509 -0.808 2.604", "H 1.739 1.104 -0.858", "H 0.782 2.423 0.291", "H -2.274 -0.051 -0.118", "H -4.547 1.886 -2.251", "H 0.048 1.780 1.621", "H -0.819 2.731 0.604", "H 2.610 2.387 -0.661", "H -0.247 -0.960 -3.187", "H -1.341 0.746 -2.337", "H 0.822 0.002 2.715", "H -0.621 0.364 3.197"], "saddle 3": ["O -1.207 -1.400 0.472", "Si 0.375 -1.447 0.851", "O 0.662 -0.605 2.256", "Ge 1.222 -3.671 0.938", "Ge -2.399 -2.182 -2.266", "O 0.016 3.808 1.246", "O -1.911 1.001 0.179", "P -1.497 1.720 -1.138", "O -0.335 0.920 -1.812", "O -2.680 1.654 -2.184", "O -1.205 3.161 -0.881", "O 1.507 2.013 2.023", "O 1.156 -0.540 -0.301", "O 3.307 0.997 0.192", "H -1.638 -1.819 -0.587", "H 0.325 -0.946 3.099", "H 0.595 -4.458 2.107", "H 2.754 -3.675 1.120", "H 0.885 -4.408 -0.374", "H -3.159 -0.934 -2.900", "H -1.462 -2.525 -3.488", "H -3.525 -3.265 -2.484", "H -0.491 3.546 0.384", "H -0.647 3.978 1.939", "H -1.684 -0.010 0.301", "H 2.205 1.801 1.360", "H -2.909 0.744 -2.481", "H 0.652 2.983 1.575", "H 1.077 1.143 2.197", "H 0.284 0.372 -1.219", "H 2.011 -0.072 -0.111", "H 4.116 0.615 0.570", "H 3.598 1.500 -0.585"], "the products' complex": ["O -0.917 -1.420 1.098", "Si 0.608 -0.976 1.509", "O 0.641 0.205 2.650", "Ge 1.775 -2.871 2.340", "Ge -1.424 -3.009 -2.431", "O -1.127 2.143 1.903", "O -1.961 0.687 -0.279", "P -1.381 1.048 -1.609", "O -0.134 0.166 -1.968", "O -2.370 0.864 -2.828", "O -1.020 2.552 -1.764", "O 0.455 3.450 0.080", "O 1.300 -0.387 0.111", "O 2.760 1.869 0.180", "H -0.176 -3.061 -1.537", "H 0.025 0.968 2.503", "H 1.083 -3.451 3.590", "H 3.219 -2.490 2.723", "H 1.839 -3.976 1.267", "H -2.490 -2.104 -1.793", "H -1.047 -2.458 -3.817", "H -1.997 -4.430 -2.592", "H 3.296 2.021 0.975", "H -1.811 2.497 2.492", "H -1.424 -0.748 0.577", "H -0.052 3.124 0.861", "H -2.721 -0.039 -2.929", "H -1.599 1.676 1.172", "H -0.388 2.939 -1.024", "H 0.444 -0.093 -1.173", "H 1.915 0.391 0.179", "H 1.300 2.944 0.098", "H 3.377 1.968 -0.564"]}, "run_times": ["search by a learned potential (OrbMol-v2) plus a model of solvation (33 atoms): 994 s on 32 vCPUs (AMD EPYC).", "convergence of saddles, with the descents to their ends, by B3LYP-D4 in C-PCM water, in PySCF, 4 runs (33 atoms): 1,236 to 2,161 s each on 16 vCPUs (AMD EPYC, Intel Xeon).", "relaxation of the lowest candidates by B3LYP-D4 in C-PCM water, in PySCF, 4 runs (33 atoms): 585 to 973 s each on 16 vCPUs (AMD EPYC, Intel Xeon).", "vibrations by B3LYP-D4 in C-PCM water, in PySCF, 7 runs (33 atoms): 1,384 to 1,905 s each on 32 vCPUs (AMD EPYC, Intel Xeon).", "search by a learned potential (OrbMol-v2) plus a model of solvation, 3 runs (11 to 20 atoms): 26 to 636 s each on 16 vCPUs (AMD EPYC, Intel Xeon).", "relaxation of the lowest candidates by B3LYP-D4 in C-PCM water, in PySCF, 4 runs (3 to 13 atoms): 17 to 197 s each on 4 vCPUs (AMD EPYC).", "vibrations by B3LYP-D4 in C-PCM water, in PySCF, 2 runs (13 to 20 atoms): 135 to 343 s each on 16 vCPUs (AMD EPYC).", "relaxation of the lowest candidates by B3LYP-D4 in C-PCM water, in PySCF (20 atoms): 182 s on 8 vCPUs (AMD EPYC).", "search by a learned potential (OrbMol-v2) plus a model of solvation, 2 runs (3 to 5 atoms): 10 to 15 s each on 4 vCPUs (AMD EPYC).", "vibrations by B3LYP-D4 in C-PCM water, in PySCF, 3 runs (3 to 11 atoms): 7 to 237 s each on 4 vCPUs (AMD EPYC, Intel Xeon).", "def2-TZVPD single points in PySCF, in four functionals in SMD water, and in ωB97M-V also in C-PCM and a vacuum, 7 runs (33 atoms): 1,211 to 1,409 s each on 8 vCPUs (AMD EPYC, Intel Xeon).", "def2-TZVPD single points in PySCF, in four functionals in SMD water, and in ωB97M-V also in C-PCM and a vacuum, 5 runs (3 to 20 atoms): 18 to 464 s each on 4 vCPUs (AMD EPYC, Intel Xeon)."]}